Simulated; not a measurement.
{"material": "amorphous SiZnO₃ on InGaAs₂", "family": "amorphous insulators on silicon, germanium and other cubic channels", "design": {"channel": "InGaAs2", "host": "Si", "guest": "Zn", "share": 0.5, "nitrogen": 0}, "what": "band alignment of amorphous SiZnO₃ and InGaAs₂(001), as the mean of 10 stacks", "method": "A stack is periodic, with two abrupt interfaces on InGaAs₂(001), and has no native oxide, interlayer, hydrogen or fixed charge. Both of the channel's faces end in Ga and In. The insulator has just enough extra anions to take the electrons of the faces' cut bonds. The channel is an unstrained, ordered cell of eight atoms, and not a random alloy. The insulator was melted and quenched between the faces by the learned potential PET-MAD, with every mass set to 25 u, under restraints that keep the channel whole, its back bonds free of anions, the anions apart and the film unpolarised. Then r²SCAN relaxed it for up to about eight steps at one k-point, with the channel's inner planes held, and lined up the two sides by the potentials at their atoms. The insulator's edges are medians over 6 cells of the glass alone, which PET-MAD quenched and r²SCAN relaxed. They are from PBE0 with 1/ε∞ of exact exchange, in one snapshot of PET-MAD's zero-point and 300 K vibrations. The channel's edges are HSE06's at r²SCAN's lattice, with the valence edge raised as spin–orbit coupling raises r²SCAN's. The code is our DFT code, but for the channel's lattice and spin–orbit shift and the glass's ε∞, which are VASP's. The optical permittivity is from r²SCAN in VASP.", "check_against_measurements": {"summary": "This method failed its check, against internal photoemission from one group on 12 channels and photoemission from seven groups on silicon. Between channels, a change in the insulator's conduction edge over the channel's valence edge was 0.68 eV off (root mean square), where 0.5 was allowed and predicting no change gives 0.70. A change of insulator was 0.69 eV off for electrons, against 0.64, and 0.87 for holes, against 0.92. Without silica, both were about twice as far off as predicting no change. Against internal photoemission, the conduction edges of insulators other than silica lay 0.5 eV too low on silicon, on average, and 0.5 eV too high on germanium. Barriers for holes were 0.7 eV too high on average, and Al₂O₃'s and HfO₂'s on silicon 0.9 to 2.3 eV too high. Nine of the alloy channels weren't compared, SiGe among them. The channel's gap, which the barrier for electrons subtracts, is unchecked, as are the density, the permittivity and the bonds.", "properties": {}}, "caveats": ["The potential feels no long-range field, and it sets where the ions near the interface end up, and so the interface's dipole. Melting eight pairs again in r²SCAN moved their mean barriers by up to 0.7 eV, and the standard errors leave that out.", "A stack has a gap if r²SCAN gives it over 0.3 eV at its one k-point. The others are averaged in, and the mean is unsound if they are the majority.", "By our own rule, a cell is partly crystallised if its cations' strongest Bragg peak is over half a perfect crystal's. Glassy ones have 0.15 to 0.4 of it, and some lie between.", "The hybrid's gaps of these glasses can miss those of real films by about 2 eV either way. Silica's is 9.9 eV against a measured 8.9 (Afanas'ev and Stesmans, 2000)."], "percent_of_stacks_with_a_gap": 100.0, "channel_gap_ev": 0.52, "values": {"electron_barrier_ev": 2.108, "hole_barrier_ev": 3.777, "insulator_gap_ev": 6.405, "density_g_cm3": 3.373, "optical_permittivity": 2.612}, "standard_errors_of_sampling": {"electron_barrier_ev": 0.145, "hole_barrier_ev": 0.145, "insulator_gap_ev": 0.077, "density_g_cm3": 0.038, "optical_permittivity": 0.027}, "standard_deviation_between_stacks_ev": 0.431, "with_the_glass_edges_from": {"r2scan": {"electron_barrier_ev": 1.079, "hole_barrier_ev": 1.703}, "hse06": {"electron_barrier_ev": 1.478, "hole_barrier_ev": 2.591}, "dielectric_dependent_pbe0_at_rest": {"electron_barrier_ev": 2.268, "hole_barrier_ev": 3.886}}, "partly_crystallised_but_counted_with_the_rest": {"stacks": "0 of 10", "cells_of_the_glass": "0 of 6"}, "definitions": "The barrier for holes is the channel's valence edge less the insulator's, and that for electrons is the insulator's conduction edge less the channel's. By our own rule, the glass's valence edge passes over one filled level for every 20 anions, which in oxides usually puts it 0.2 to 0.7 eV under the highest, and with nitrogen can put it further. Its conduction edge passes over up to as many empty levels that are spread over fewer than ten atoms.", "run_times": ["r²SCAN and HSE06 on the channel's crystal in our DFT code (8 atoms): 279 s on 16 vCPUs (AMD EPYC).", "melt, quench and vibrations of the glass with PET-MAD, 6 runs (125 atoms): 3,108 to 3,259 s each on 4 vCPUs (AMD EPYC).", "r²SCAN relaxation of the glass in our DFT code, 6 runs (125 atoms): 172 to 608 s each on 16 vCPUs (AMD EPYC, Intel Xeon).", "levels of the glass in our DFT code, once with HSE06 and twice with dielectric-dependent PBE0, 6 runs (125 atoms): 510 to 662 s each on 16 vCPUs (AMD EPYC, Intel Xeon).", "melt and quench of the insulator on the channel with PET-MAD, 10 runs (270 atoms): 657 to 1,672 s each on 16 vCPUs (AMD EPYC, Intel Xeon).", "r²SCAN relaxation of the stack in our DFT code, 10 runs (270 atoms): 278 to 545 s each on 16 vCPUs (AMD EPYC, Intel Xeon)."]}